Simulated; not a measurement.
{"film": "amorphous In–Ga–Zn oxide (In:Ga:Zn = 1:2:1)", "defect": "an oxygen vacancy", "method": "Plane-wave PAW DFT in VASP 6.6.1, with the potentials In_d, Ga_d_GW, Zn, O and H, at 450 eV, in a periodic amorphous cell of about 72 metal atoms, made self-consistent at the one k-point (¼, ¼, ¼). Each run begins with a rough one in PBEsol, which in a charged cell gives a BRMIX warning, as it starts from neutral atoms. Every run is a single point at a structure that r²SCAN relaxed in our DFT code, in a cell that a learned potential had quenched. A defect's structure is a minimum from a search about one site. It needn't be the lowest there, nor its charge the stable one. The cell has one defect for about 100 O, and a uniform background cancels any charge. Its O are matched to the perfect film's by the least movement, which also names any vacant site, and a distance from the defect is from the nearest of that site and its H. The O K edge is the absorption of X-rays by one O's 1s electron, in the dipole approximation, as the mean of three polarisations. The cell is made self-consistent, without spin, with a whole 1s electron or half of one taken from that O and from the cell, in the meta-GGA r²SCAN or LAK. With that density held, the empty levels are found at four special k-points. A line's energy is its level, plus the cost in total energy of the whole hole in the same functional, plus one constant for each method, which puts crystalline ZnO's highest peak at 537.6 eV, the median of seven published spectra, which span 1.1 eV. Lines are Gaussians, 1 eV wide at half height, and there are no vibrations or excitations of a second electron. Everything is for 528 to 548 eV. The edge is where the cross-section first reaches 0.25 Mb, the mean energy is weighted by it, and a peak is a maximum that stands out by 3% of the highest. An initial-state shift is the depth of r²SCAN's 1s level with no hole, less the mean in the perfect cell. For that, the levels of the half of the atoms that lie furthest from the defect are aligned with the perfect cell's. The O is the hydroxyl's, or at a vacancy the one within 4 Å whose level the vacancy changes most, up or down. It's compared with the O at the same site of the perfect film. A film's spectrum would be the mean over all its O. The initial-state shifts aren't corrected for the charged defect's periodic images or background. In, Ga and Zn count as bonded to O within 2.65, 2.35 and 2.5 Å, and to H within 2.45, 2.2 and 2.25, and H to O within 1.3.", "film's_making": "The film is modelled by 8 cubic, periodic and stoichiometric cells of 171 atoms, with no surface and no hydrogen of their own. A learned potential cooled each from a melt, at 10 K/ps from 1,900 to 700 K, at no pressure. r²SCAN relaxed the cells to zero pressure, though a cube keeps a shear stress of about 1 GPa, and aged them: it put a vacancy (neutral, and +2) or a proton at each O, or a hydride beside each metal atom, relaxed, undid that and relaxed again, and kept any form that was over 0.04 eV lower with no O–O or metal–metal bond. A wider search can still find lower ones. A sputtered or ALD film isn't made so, and its structure may differ.", "known_errors": "At three sites in r²SCAN with a whole hole, a 3×3×3 mesh in place of the four k-points changed the cross-section by 1% on average, and moved the edge and peaks by at most 0.1 eV, though a faint peak can come or go. No larger cell was tried, and no second code has repeated a spectrum.", "lab_check": "Six measured peaks of crystalline β-Ga₂O₃, In₂O₃ and Mg(OH)₂ were compared with our nearest ones. On the scale that we had fixed beforehand, from the highest peaks of ZnO and MgO, r²SCAN's with a whole hole were 1.0 eV off on average, or 30% of the peaks' spacing, which misses our bar of 15%. That matched different peaks of MgO, so after seeing the spectra we set the scale here on ZnO alone. On it the miss is 0.5 eV (15%) with a whole hole in either functional, which is no fresh test. Half a hole does as well on the oxides, but gives no separate first peak in the hydroxide. The heights weren't checked, and we found no measured spectrum of a film like these or of a defect.", "series": "O K edges: oxygen vacancies in amorphous In–Ga–Zn oxide (In:Ga:Zn = 1:2:1)", "cell": {"name": "cell 7, site 97", "atoms_with_no_defect": "In18 Ga36 Zn18 O99", "side_Å": 12.81, "film's_density_g/cm³": 5.66}, "charge": "+2", "metals_about_the_vacant_site_in_the_perfect_film": "InGa2", "atoms_within_4_Å_of_the_defect_or_described_below,_by_their_numbers_in_this_cell,_xyz_in_Å": "the vacant site: 0.00 0.00 0.00; In 5: -0.20 -2.38 0.02; Ga 26: 0.38 0.06 -2.41; O 76: 0.39 -1.70 -1.84; O 112: -2.30 -1.22 -0.07; O 160: 1.98 -1.68 0.55; O 103: 0.32 2.66 0.27; Zn 62: 1.37 -0.76 2.25; Zn 65: -1.95 -0.66 1.90; O 94: -0.38 -1.83 2.11; O 117: 2.37 0.46 -1.62; O 150: -2.37 1.63 -0.63; Zn 61: 2.00 2.19 -0.52; O 144: 0.97 1.10 2.66; Ga 47: -0.27 2.31 1.97; O 104: -1.92 1.29 1.99; Ga 48: -2.87 0.04 -1.33; O 95: -1.66 -0.07 -2.70; O 91: 0.14 1.86 -2.64; In 10: -0.97 3.06 -1.27; In 13: 3.57 -1.17 -0.90", "O": "atom 112", "is": "the most changed O within 4 Å", "neighbours_(and_how_many_O_each_metal_has)": "Ga at 1.87 Å (4 O), Zn at 2.08 Å (4 O), In at 2.18 Å (6 O), In at 2.40 Å (6 O)", "from_the_defect_Å": 2.6, "in_the_perfect_film": "Ga at 1.84 Å (4 O), Zn at 2.01 Å (4 O), In at 2.11 Å (6 O), In at 2.59 Å (7 O)", "moved_from_there_Å": 0.19, "initial-state_shift_in_r²SCAN_eV": 0.28, "of_which_the_change_from_the_perfect_film_eV": 0.36, "absorption_in_the_perfect_film": {"cross-section_in_Mb_at_every_0.5_eV_from_528_eV": {"r²SCAN, whole hole": "0.00 0.00 0.00 0.00 0.00 0.00 0.01 0.05 0.15 0.31 0.59 0.96 1.17 1.14 0.97 0.69 0.51 0.51 0.72 0.96 0.98 0.85 0.81 0.81 0.72 0.60 0.52 0.43 0.35 0.31 0.30 0.28 0.28 0.29 0.29 0.30 0.31 0.32 0.31 0.32 0.33", "r²SCAN, half a hole": "0.00 0.00 0.00 0.00 0.00 0.02 0.04 0.09 0.16 0.29 0.55 0.87 1.07 1.12 1.02 0.73 0.54 0.60 0.87 1.10 1.13 1.05 1.00 1.01 0.95 0.86 0.73 0.58 0.49 0.45 0.40 0.37 0.35 0.35 0.35 0.36 0.36 0.35 0.35 0.34 0.34", "LAK, whole hole": "0.00 0.00 0.00 0.00 0.00 0.00 0.02 0.06 0.15 0.31 0.59 0.94 1.14 1.11 0.94 0.68 0.51 0.51 0.70 0.91 0.91 0.80 0.78 0.80 0.71 0.58 0.50 0.42 0.35 0.31 0.30 0.28 0.28 0.28 0.28 0.29 0.30 0.31 0.31 0.32 0.32"}, "peaks_in_eV_(and_Mb)": {"r²SCAN, whole hole": "534.1 (1.18), 537.8 (1.00)", "r²SCAN, half a hole": "534.5 (1.12), 537.8 (1.14)", "LAK, whole hole": "534.1 (1.15), 537.7 (0.93)"}, "edge_eV": {"r²SCAN, whole hole": 532.35, "r²SCAN, half a hole": 532.39, "LAK, whole hole": 532.34}, "mean_energy_eV": {"r²SCAN, whole hole": 538.46, "r²SCAN, half a hole": 538.77, "LAK, whole hole": 538.46}}, "absorption_with_the_defect": {"cross-section_in_Mb_at_every_0.5_eV_from_528_eV": {"r²SCAN, whole hole": "0.00 0.00 0.00 0.00 0.00 0.00 0.01 0.06 0.19 0.45 0.78 1.00 1.17 1.20 1.01 0.72 0.55 0.50 0.65 0.88 0.92 0.79 0.69 0.71 0.70 0.65 0.61 0.52 0.41 0.33 0.28 0.25 0.24 0.24 0.26 0.27 0.26 0.26 0.27 0.26 0.26", "r²SCAN, half a hole": "0.00 0.00 0.00 0.00 0.00 0.01 0.05 0.11 0.21 0.39 0.67 0.96 1.16 1.25 1.11 0.85 0.64 0.60 0.82 1.03 1.03 0.90 0.88 0.94 0.93 0.92 0.85 0.68 0.55 0.47 0.38 0.32 0.31 0.31 0.32 0.31 0.30 0.30 0.29 0.27 0.29", "LAK, whole hole": "0.00 0.00 0.00 0.00 0.00 0.00 0.02 0.07 0.22 0.49 0.79 0.96 1.12 1.17 0.98 0.70 0.54 0.50 0.63 0.85 0.87 0.75 0.68 0.69 0.65 0.60 0.58 0.50 0.41 0.34 0.29 0.25 0.23 0.23 0.25 0.26 0.26 0.26 0.27 0.26 0.26"}, "peaks_in_eV_(and_Mb)": {"r²SCAN, whole hole": "534.3 (1.21), 537.8 (0.93)", "r²SCAN, half a hole": "534.4 (1.25), 537.7 (1.06), 539.6 (0.94)", "LAK, whole hole": "534.3 (1.18), 537.8 (0.88)"}, "edge_eV": {"r²SCAN, whole hole": 532.14, "r²SCAN, half a hole": 532.15, "LAK, whole hole": 532.08}, "mean_energy_eV": {"r²SCAN, whole hole": 538.16, "r²SCAN, half a hole": 538.45, "LAK, whole hole": 538.14}}, "change_from_the_perfect_film_eV": {"edge": {"r²SCAN, whole hole": -0.21, "r²SCAN, half a hole": -0.24, "LAK, whole hole": -0.26}, "mean energy": {"r²SCAN, whole hole": -0.3, "r²SCAN, half a hole": -0.32, "LAK, whole hole": -0.32}}, "run_times": ["r²SCAN ground state, with core levels and field gradients, in VASP, 2 runs (170 to 171 atoms): 415 to 662 s each on 16 vCPUs (AMD EPYC).", "r²SCAN single point with a core hole, and its absorption at that density, in VASP, 2 runs (170 to 171 atoms): 2,106 to 3,011 s each on 16 vCPUs (AMD EPYC, Intel Xeon).", "r²SCAN single point with half a core hole, and its absorption at that density, in VASP, 2 runs (170 to 171 atoms): 2,256 to 2,257 s each on 16 vCPUs (Intel Xeon).", "LAK single point with a core hole, and its absorption at that density, in VASP, 2 runs (170 to 171 atoms): 1,579 to 2,263 s each on 16 vCPUs (AMD EPYC, Intel Xeon).", "LAK ground state, with core levels and field gradients, in VASP, 2 runs (170 to 171 atoms): 570 to 841 s each on 16 vCPUs (AMD EPYC)."]}